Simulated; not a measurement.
{"formula": "K2PdBr6", "space_group": "Fm-3m", "property": "effective masses", "method": {"name": "r²SCAN+rVV10 without spin–orbit coupling or phonons, as the bare bands' conductivity masses, averaged over each edge's carriers at 300 K", "program": "The DFT code and BoltzTraP2 26.3.1"}, "notes": ["The distance to the next band is the least at one k-point, among the states within 0.1 eV of the edge.", "Spin–orbit coupling splits a degenerate valence top, and in our tests on nine cubic crystals made the holes' density-of-states mass 1.8 times lighter."], "caution": "Some of these results are doubtful; see the notes after them.", "structure": {"cell": {"a": 10.183}, "sites": [["K", "8c", 0.25, 0.25, 0.25], ["Pd", "4a", 0, 0, 0], ["Br", "24e", 0.2432, 0, 0]], "relaxed_in": "r²SCAN+rVV10", "starting_structure": "a calculated one from the Materials Project"}, "values": {"electron_mass_mₑ": 0.42, "electron_density_of_states_mass_mₑ": 0.83, "effective_density_of_conduction_states_at_300_K_per_cm3": 1.9e+19, "conduction_bottom_at": "X", "distance_to_the_next_conduction_band_eV": 1.14, "hole_mass_mₑ": 1.3, "hole_density_of_states_mass_mₑ": 5.4, "effective_density_of_valence_states_at_300_K_per_cm3": 3.1e+20, "valence_top_at": "Γ", "distance_to_the_next_valence_band_eV": 0.0}, "ground_state": {"method": "r²SCAN+rVV10", "program": "dft", "energy_above_hull_meV_per_atom": 0, "magnetic_order": "none"}, "notes_on_the_results": {"notes": ["Three bands meet at the valence top, to within 5 meV.", "The gap of these bands, 0.49 eV, is well under HSE06's with spin–orbit coupling, 1.12, so their edges may be other states than the real ones, or have other shapes.", "The remaining notes are on the crystal's structure and ground state.", "In r²SCAN+rVV10, a gap as narrow as this crystal's is often half the real one, or less."], "on_the_method": {"known_error": "These bands' gap is far from HSE06's, which our tests don't cover, and a light band's mass can then be off by a factor of two or more."}}, "run_times": {"this_property": ["r²SCAN+rVV10 single point with band energies, 2 runs (9 atoms, 5×5×5 k-mesh): 12 s (bands at 16 k-points) and 16 s (bands at 19 k-points) on 4 vCPUs (Intel Xeon).", "r²SCAN+rVV10 single point with band energies, 4 runs (9 atoms, 5×5×5 k-mesh): from 7 s (bands at 166 k-points) to 15 s (bands at 320 k-points) on 16 vCPUs (Intel Xeon), summing to 41 s.", "BoltzTraP2, band interpolation and Boltzmann transport (9 atoms, 7 bands, 257 irreducible k-points): 8 s on 4 vCPUs (Intel Xeon).", "Together these used 13 vCPU-minutes."]}}